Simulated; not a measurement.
{"formula": "BiZrNbO6", "space_group": "P-31c", "property": "elastic stiffness", "method": {"name": "r²SCAN, from the stresses under strains of about 1% with the atoms relaxed, at 0 K", "program": "dft", "known_error": "In our tests of r²SCAN on semiconductors and insulators without moments, the bulk modulus was typically 6% from the measured one (167 crystals), and the shear modulus 4%, mostly too high (57)."}, "notes": ["The constants are the independent ones, in Voigt's notation, with x along a and y in the plane of a and b.", "The first three moduli are a polycrystal's, as Hill's means of Reuss's and Voigt's bounds, and they give the sound speeds and the Debye temperature. The hydrostatic bulk modulus is a single crystal's, in the limit of zero pressure. The minimum conductivity is Cahill's estimate of what vibrations alone would carry in the same solid fully disordered, at high temperature, and isn't the crystal's.", "An elastically stable crystal can still have unstable vibrations.", "The values leave out spin–orbit coupling.", "The remaining notes are on the crystal's structure and ground state.", "With spin–orbit coupling a gap in r²SCAN is usually too narrow, so it needn't be nearer the real one than the gap without."], "structure": {"cell": {"a": 5.42, "c": 9.764}, "sites": [["Bi", "2b", 0, 0, 0], ["Zr", "2c", "1/3", "2/3", 0.25], ["Nb", "2d", "2/3", "1/3", 0.25], ["O", "12i", 0.0141, 0.3699, 0.6389]], "relaxed_in": "r²SCAN", "starting_structure": "a calculated one from the Alexandria database"}, "values": {"bulk_modulus_GPa": 145, "shear_modulus_GPa": 66.9, "young_modulus_GPa": 174, "poisson_ratio": 0.3, "elastically_stable": true, "elastic_constants_GPa": {"C11": 291, "C12": 140, "C13": 97.0, "C33": 152, "C44": 71.0, "C15": 18.5}, "density_g_per_cm3": 6.54, "hydrostatic_bulk_modulus_GPa": 134, "bulk_modulus_bounds_GPa": [134, 156], "shear_modulus_bounds_GPa": [63.7, 70.2], "universal_anisotropy_index": 0.67, "bulk_over_shear_modulus": 2.17, "young_moduli_along_x_y_z_GPa": [194, 194, 108], "linear_compressibilities_along_x_y_z_per_TPa": [1.17, 1.17, 5.1], "longitudinal_sound_speed_km_per_s": 5.99, "transverse_sound_speed_km_per_s": 3.2, "mean_sound_speed_km_per_s": 3.57, "debye_temperature_K": 444, "minimum_lattice_thermal_conductivity_W_per_m_K": 1.2}, "ground_state": {"method": "r²SCAN", "program": "dft", "energy_above_hull_meV_per_atom": 77, "magnetic_order": "none"}, "notes_on_the_results": {"notes": ["The remaining notes are on the crystal's structure and ground state.", "Without spin–orbit coupling, a wide gap in r²SCAN of an oxide of Bi is typically within about 10% of the measured edge of absorption."]}, "run_times": {"this_property": ["r²SCAN relaxation in a fixed cell for the elastic constants, 5 runs (18 atoms, 75 k-points): from 5 s (1 step) to 21 s (6 steps) on 16 vCPUs (AMD EPYC), summing to 74 s."]}}